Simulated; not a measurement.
{"material": "amorphous Ti₀.₇Si₀.₃O₂ on InAlAs₂", "family": "amorphous insulators on silicon, germanium and other cubic channels", "design": {"channel": "InAlAs2", "host": "Ti", "guest": "Si", "share": 0.3, "nitrogen": 0}, "what": "one cell of amorphous Ti₀.₇Si₀.₃O₂", "formula": "Ti25O72Si11", "method": "Quenched from the melt with the learned potential PET-MAD, which also gave the vibrations, and relaxed with its cell in r²SCAN (our DFT code). The gap with vibrations is from one snapshot, so its difference from the gap at rest is noisy. A gap is at Γ. It passes over one filled level for every 20 anions, and up to as many empty ones that are spread over fewer than ten atoms. The number of empty levels that are passed over is 1 in r²SCAN, 1 in HSE06, and in dielectric-dependent PBE0 1 at rest and 4 in the snapshot. So those four gaps may not all end on the same level. With 1 empty level passed over in each, and the same filled ones, the gaps would be 3.51, 4.72, 6.02 and 5.64 eV. Our DFT code is version 0.2.0, and VASP is version 6.6.1, in our patched build r10. PET-MAD gives forces in two ways, as the gradient of its energy and by a quicker direct prediction, which needn't agree with it. This cell was quenched with the gradient, and the glasses in the method's own check against measurements with the direct forces. The optical permittivity is from r²SCAN in VASP.", "check_against_measurements": {"summary": "This method failed its check, against internal photoemission from one group on 12 channels and photoemission from seven groups on silicon. Between channels, a change in the insulator's conduction edge over the channel's valence edge was 0.68 eV off (root mean square), where 0.5 was allowed and predicting no change gives 0.70. A change of insulator was 0.69 eV off for electrons, against 0.64, and 0.87 for holes, against 0.92. Without silica, both were about twice as far off as predicting no change. Against internal photoemission, the conduction edges of insulators other than silica lay 0.5 eV too low on silicon, on average, and 0.5 eV too high on germanium. Barriers for holes were 0.7 eV too high on average, and Al₂O₃'s and HfO₂'s on silicon 0.9 to 2.3 eV too high. Nine of the alloy channels weren't compared, SiGe among them. The channel's gap, which the barrier for electrons subtracts, is unchecked, as are the density, the permittivity and the bonds.", "properties": {}}, "caveats": ["By our own rule, a cell is partly crystallised if its cations' strongest Bragg peak is over half a perfect crystal's. Glassy ones have 0.15 to 0.4 of it, and some lie between.", "The hybrid's gaps of these glasses can miss those of real films by about 2 eV either way. Silica's is 9.9 eV against a measured 8.9 (Afanas'ev and Stesmans, 2000)."], "quench_ps": 13.8, "partly_crystallised": false, "density_g_cm3": 2.531, "optical_permittivity_zz": 3.286, "gap_ev": {"r2scan": 3.508, "hse06": 4.72, "dielectric_dependent_pbe0": 6.022, "dielectric_dependent_pbe0_with_vibrations": 5.824}, "cations": {"Si": {"anions_around": 4.0, "median_bond_angstrom": 1.623}, "Ti": {"anions_around": 4.72, "median_bond_angstrom": 1.856}}, "largest_force_left_ev_angstrom": 0.035, "structure_from_learned_potential": {"lattice_angstrom": [[12.052, 0.0, 0.0], [0.0, 12.052, 0.0], [0.0, 0.0, 12.052]], "sites_fractional": [["Si", 0.3338, 0.0614, 0.0423], ["O", 0.329, 0.6264, 0.8266], ["O", 0.4661, 0.8553, 0.9445], ["Si", 0.9087, 0.1559, 0.5062], ["O", 0.5764, 0.2963, 0.4095], ["O", 0.0567, 0.7218, 0.3766], ["O", 0.0898, 0.8671, 0.0771], ["Ti", 0.6549, 0.6791, 0.1749], ["O", 0.8632, 0.9533, 0.0567], ["O", 0.9019, 0.7997, 0.9067], ["O", 0.472, 0.5072, 0.3898], ["O", 0.2998, 0.3855, 0.2801], ["O", 0.6045, 0.4944, 0.5612], ["O", 0.28, 0.4143, 0.8501], ["Ti", 0.5283, 0.1822, 0.3163], ["Si", 0.2571, 0.7269, 0.7719], ["Ti", 0.0963, 0.5773, 0.3818], ["O", 0.486, 0.3404, 0.6569], ["Si", 0.2989, 0.5316, 0.9171], ["Ti", 0.0287, 0.3897, 0.5982], ["O", 0.8875, 0.1599, 0.9686], ["Si", 0.8653, 0.4899, 0.7996], ["Ti", 0.1547, 0.9779, 0.1629], ["O", 0.7243, 0.2914, 0.0501], ["O", 0.4326, 0.0421, 0.758], ["O", 0.1663, 0.0446, 0.6906], ["O", 0.2903, 0.7327, 0.0742], ["Ti", 0.0259, 0.5264, 0.9768], ["O", 0.0186, 0.6702, 0.0541], ["O", 0.5882, 0.1607, 0.6015], ["O", 0.673, 0.7094, 0.5368], ["O", 0.6853, 0.0769, 0.9997], ["Ti", 0.2562, 0.2533, 0.2265], ["Ti", 0.4152, 0.8175, 0.0776], ["O", 0.0321, 0.0564, 0.1935], ["Ti", 0.9066, 0.8084, 0.0548], ["O", 0.3214, 0.3105, 0.4967], ["O", 0.1702, 0.2132, 0.854], ["O", 0.6259, 0.5632, 0.0868], ["Ti", 0.5771, 0.6146, 0.4587], ["Si", 0.8833, 0.8817, 0.8006], ["O", 0.3397, 0.2229, 0.7287], ["Si", 0.8121, 0.0472, 0.9706], ["Ti", 0.6007, 0.3264, 0.5547], ["Ti", 0.0468, 0.3674, 0.1847], ["Ti", 0.6858, 0.8233, 0.6297], ["O", 0.0006, 0.9182, 0.7457], ["Ti", 0.1534, 0.7365, 0.0111], ["O", 0.7041, 0.346, 0.6658], ["O", 0.17, 0.3369, 0.1148], ["Ti", 0.2591, 0.1056, 0.791], ["Ti", 0.4988, 0.1856, 0.7361], ["Ti", 0.6434, 0.4745, 0.7154], ["O", 0.057, 0.4942, 0.2673], ["Ti", 0.3277, 0.3586, 0.6318], ["O", 0.8275, 0.3887, 0.8778], ["O", 0.3327, 0.501, 0.5789], ["O", 0.9353, 0.2544, 0.1974], ["O", 0.0526, 0.4996, 0.5025], ["O", 0.449, 0.1212, 0.0327], ["O", 0.6413, 0.6414, 0.3206], ["O", 0.8187, 0.99, 0.8471], ["O", 0.9536, 0.4279, 0.0726], ["O", 0.1644, 0.7639, 0.8629], ["O", 0.0665, 0.4037, 0.8868], ["O", 0.9615, 0.0806, 0.6036], ["O", 0.5204, 0.3371, 0.0362], ["O", 0.2484, 0.5782, 0.4039], ["O", 0.1594, 0.3558, 0.6854], ["O", 0.181, 0.5692, 0.9753], ["Ti", 0.8551, 0.3041, 0.0047], ["O", 0.337, 0.8312, 0.7464], ["O", 0.5733, 0.8342, 0.7296], ["O", 0.2815, 0.0292, 0.9218], ["O", 0.5884, 0.0705, 0.4025], ["O", 0.5673, 0.4798, 0.8448], ["O", 0.5966, 0.1792, 0.1897], ["O", 0.9365, 0.5782, 0.8717], ["O", 0.5661, 0.2085, 0.8554], ["O", 0.3784, 0.1807, 0.2814], ["O", 0.4556, 0.688, 0.521], ["O", 0.2666, 0.7902, 0.4617], ["O", 0.2342, 0.1188, 0.117], ["O", 0.7625, 0.5578, 0.746], ["O", 0.9392, 0.4456, 0.696], ["O", 0.6839, 0.9578, 0.562], ["Si", 0.0521, 0.9889, 0.6444], ["Ti", 0.5387, 0.4735, 0.995], ["O", 0.3337, 0.9451, 0.1163], ["O", 0.3965, 0.5268, 0.0057], ["O", 0.1763, 0.9277, 0.2985], ["O", 0.5343, 0.7711, 0.1547], ["Ti", 0.3112, 0.6613, 0.5327], ["O", 0.2164, 0.6844, 0.6521], ["Ti", 0.589, 0.1934, 0.0343], ["Si", 0.1661, 0.3432, 0.8258], ["Ti", 0.4589, 0.8973, 0.7989], ["Si", 0.6589, 0.0793, 0.5157], ["O", 0.0784, 0.915, 0.536], ["O", 0.8141, 0.8171, 0.7065], ["O", 0.1153, 0.2376, 0.2964], ["O", 0.7749, 0.1496, 0.5043], ["Si", 0.0022, 0.1617, 0.2692], ["O", 0.9548, 0.2807, 0.5267], ["O", 0.7911, 0.7412, 0.1245], ["Ti", 0.139, 0.8437, 0.4192], ["Ti", 0.3446, 0.4473, 0.4106], ["O", 0.9495, 0.1175, 0.3834]]}, "structure_after_r2scan": {"lattice_angstrom": [[12.005, -0.026, 0.007], [-0.026, 12.168, 0.063], [0.007, 0.063, 11.936]], "sites_fractional": [["Si", 0.3323, 0.0581, 0.0444], ["O", 0.3328, 0.6316, 0.8273], ["O", 0.4553, 0.8527, 0.9448], ["Si", 0.909, 0.1567, 0.5023], ["O", 0.5824, 0.2969, 0.4076], ["O", 0.0569, 0.7212, 0.3773], ["O", 0.084, 0.8638, 0.0801], ["Ti", 0.6543, 0.677, 0.1763], ["O", 0.8593, 0.9514, 0.0594], ["O", 0.9023, 0.8006, 0.9096], ["O", 0.4747, 0.5079, 0.3876], ["O", 0.2986, 0.3851, 0.2774], ["O", 0.6076, 0.4922, 0.5619], ["O", 0.2848, 0.4187, 0.8471], ["Ti", 0.5306, 0.1832, 0.3167], ["Si", 0.2565, 0.728, 0.7709], ["Ti", 0.0979, 0.5783, 0.3767], ["O", 0.4885, 0.3409, 0.656], ["Si", 0.302, 0.5342, 0.9161], ["Ti", 0.0311, 0.3881, 0.5957], ["O", 0.8866, 0.1577, 0.9714], ["Si", 0.8687, 0.4877, 0.7982], ["Ti", 0.15, 0.977, 0.1617], ["O", 0.7215, 0.2936, 0.0469], ["O", 0.4298, 0.0454, 0.7618], ["O", 0.1633, 0.0511, 0.6905], ["O", 0.2859, 0.7297, 0.0835], ["Ti", 0.0277, 0.5269, 0.9732], ["O", 0.0183, 0.6669, 0.0544], ["O", 0.589, 0.1619, 0.6038], ["O", 0.6699, 0.7112, 0.5426], ["O", 0.6832, 0.0775, 0.0005], ["Ti", 0.2596, 0.2543, 0.2215], ["Ti", 0.4102, 0.8142, 0.082], ["O", 0.0286, 0.0592, 0.1856], ["Ti", 0.9066, 0.8095, 0.0587], ["O", 0.3274, 0.3117, 0.4918], ["O", 0.176, 0.2178, 0.859], ["O", 0.6264, 0.5583, 0.0935], ["Ti", 0.5787, 0.6151, 0.4624], ["Si", 0.8818, 0.8831, 0.8033], ["O", 0.3399, 0.2238, 0.7257], ["Si", 0.8101, 0.0461, 0.9727], ["Ti", 0.6047, 0.3285, 0.5531], ["Ti", 0.0509, 0.3682, 0.1806], ["Ti", 0.6837, 0.8271, 0.6322], ["O", 0.999, 0.9214, 0.7482], ["Ti", 0.151, 0.7351, 0.0129], ["O", 0.7067, 0.3448, 0.6689], ["O", 0.1731, 0.3381, 0.1079], ["Ti", 0.2576, 0.1084, 0.7928], ["Ti", 0.4973, 0.1867, 0.7366], ["Ti", 0.6433, 0.4693, 0.7201], ["O", 0.0636, 0.4955, 0.2602], ["Ti", 0.3296, 0.3586, 0.628], ["O", 0.836, 0.3861, 0.8783], ["O", 0.33, 0.4997, 0.5747], ["O", 0.9337, 0.2561, 0.1886], ["O", 0.0595, 0.4962, 0.4982], ["O", 0.4488, 0.116, 0.0348], ["O", 0.6451, 0.6428, 0.325], ["O", 0.816, 0.9898, 0.8485], ["O", 0.9556, 0.428, 0.0698], ["O", 0.1644, 0.7641, 0.8635], ["O", 0.0702, 0.4064, 0.8834], ["O", 0.9596, 0.0776, 0.5984], ["O", 0.5125, 0.3329, 0.0495], ["O", 0.25, 0.5808, 0.3973], ["O", 0.1619, 0.3544, 0.6835], ["O", 0.1832, 0.5701, 0.9741], ["Ti", 0.8566, 0.3004, 0.0085], ["O", 0.3326, 0.8345, 0.741], ["O", 0.5701, 0.8393, 0.7322], ["O", 0.2771, 0.0283, 0.9234], ["O", 0.5858, 0.0712, 0.4051], ["O", 0.5689, 0.4697, 0.8524], ["O", 0.6018, 0.1758, 0.1911], ["O", 0.9411, 0.5793, 0.8643], ["O", 0.5622, 0.2132, 0.8585], ["O", 0.3805, 0.1829, 0.28], ["O", 0.4546, 0.6848, 0.5237], ["O", 0.2681, 0.7896, 0.4576], ["O", 0.2336, 0.117, 0.1188], ["O", 0.7615, 0.5533, 0.7491], ["O", 0.9387, 0.4454, 0.6902], ["O", 0.6868, 0.962, 0.5648], ["Si", 0.0512, 0.9904, 0.6449], ["Ti", 0.5385, 0.4669, 0.0036], ["O", 0.3292, 0.9421, 0.1187], ["O", 0.3985, 0.5264, 0.0072], ["O", 0.1693, 0.9318, 0.3007], ["O", 0.5323, 0.7669, 0.1553], ["Ti", 0.3094, 0.6605, 0.5306], ["O", 0.2149, 0.6816, 0.652], ["Ti", 0.587, 0.1932, 0.0346], ["Si", 0.1709, 0.346, 0.8252], ["Ti", 0.4528, 0.8996, 0.7992], ["Si", 0.6593, 0.0822, 0.5174], ["O", 0.0814, 0.9122, 0.541], ["O", 0.8113, 0.8177, 0.7104], ["O", 0.1142, 0.2382, 0.2891], ["O", 0.7743, 0.1541, 0.5022], ["Si", 0.0003, 0.1635, 0.2614], ["O", 0.9588, 0.2789, 0.5241], ["O", 0.7909, 0.7389, 0.1281], ["Ti", 0.1378, 0.8423, 0.4211], ["Ti", 0.3455, 0.4504, 0.4061], ["O", 0.9471, 0.1206, 0.3773]]}, "run_times": ["r²SCAN and HSE06 on the channel's crystal in our DFT code (8 atoms): 322 s on 16 vCPUs (Intel Xeon).", "melt and quench of the insulator on the channel with PET-MAD, 10 runs (250 atoms): 665 to 2,977 s each on 16 vCPUs (AMD EPYC, Intel Xeon).", "r²SCAN relaxation of the stack in our DFT code, 10 runs (250 atoms): 241 to 758 s each on 16 vCPUs (AMD EPYC, Intel Xeon).", "melt, quench and vibrations of the glass with PET-MAD, on its energy's gradient, 6 runs (108 atoms): 2,874 to 3,163 s each on 4 vCPUs (Intel Xeon).", "r²SCAN relaxation of the glass in our DFT code, 6 runs (108 atoms): 190 to 304 s each on 16 vCPUs (AMD EPYC).", "levels of the glass in our DFT code, once with HSE06 and twice with dielectric-dependent PBE0, 6 runs (108 atoms): 334 to 1,108 s each on 16 vCPUs (AMD EPYC, Intel Xeon)."]}